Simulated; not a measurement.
{"formula": "Y4AsP2", "space_group": "Cmcm", "property": "magnetic moments under pressure", "method": {"name": "r²SCAN, from cells of slightly less and more volume with the shape and atoms relaxed, at 0 K", "program": "dft", "known_error": "In our tests of r²SCAN on three strongly magnetic metals, the net moment's fall with pressure was within 12% of the measured one in two of them, but three times too small in YFe₂, and in 29 crystals whose d ln m/d ln V was 1 or more, another meta-GGA found no magnetic order in half, and typically differed by a factor of two in the rest."}, "caution": "The crystal's structure or ground state is in some doubt; see the notes after the results.", "structure": {"cell": {"a": 3.993, "b": 13.065, "c": 13.231}, "sites": [["Y", "4a", 0, 0, 0], ["Y", "4c", 0, 0.4516, 0.25], ["Y", "8f", 0, 0.27, 0.6197], ["As", "4c", 0, 0.1087, 0.25], ["P", "8f", 0, 0.365, 0.0629]], "relaxed_in": "r²SCAN", "starting_structure": "a calculated one from the Alexandria database"}, "values": {"log_moment_slope_with_log_volume": 0.59, "hydrostatic_bulk_modulus_GPa": 79.6}, "ground_state": {"method": "r²SCAN", "program": "dft", "energy_above_hull_meV_per_atom": 36, "magnetic_order": "antiferromagnetic"}, "notes_on_the_results": {"notes": ["With 2% less and more volume (steps of 0.02 in ln V), and the shape and atoms relaxed, in the same magnetic order, the pressure changes by +1.65 and −1.53 GPa, which is a bulk modulus of 79.6 GPa. Each 1% of volume changes a by 0.31%, b by 0.32% and c by 0.36%.", "The integral of the spin density's size, which is 0.12 μB per atom, changes by −1.24% when squeezed and by +1.14% when stretched, so d ln m/d ln V is 0.59.", "The remaining notes are on the crystal's structure and ground state.", "Only some starts reach its moments, and DFT often gives such a metal moments that the real one lacks, so this one's may not be real."]}, "run_times": {"this_property": ["r²SCAN relaxation in a fixed cell, 6 runs (28 atoms, 126 k-points, spin-polarised): from 41 s to 2.3 min (both of those: 3 steps) on 16 vCPUs, summing to 8.7 min."]}}